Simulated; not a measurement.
{"formula": "CoNb2O6", "space_group": "C2/m", "property": "effective masses", "method": {"name": "r²SCAN+U without spin–orbit coupling or phonons, as the bare bands' conductivity masses, averaged over each edge's carriers at 300 K", "program": "The DFT code and BoltzTraP2 26.3.1"}, "notes": ["A carrier's mass is the harmonic mean over directions.", "The distance to the next band is the least at one k-point, among the states within 0.1 eV of the edge.", "The masses are averaged over magnetic domains.", "The moments are held in their order, which a real crystal may have lost at 300 K. Another order, even of nearly the same energy, can halve or double a heavy mass.", "These masses can depend strongly on the U, and with the same U two codes differed by a quarter in one of our tests. Real carriers in such a crystal may hop as small polarons, which are left out.", "The remaining notes are on the crystal's structure and ground state.", "In our tests on oxides, the gap in r²SCAN with a U missed measured ones by 0.5 eV on average, and was about as often too wide as too narrow.", "r²SCAN+U can choose the wrong magnetic order, or give one to a crystal that really has none."], "caution": "Some of these results are doubtful; see the notes after them.", "structure": {"cell": {"a": 9.055, "b": 6.736, "c": 7.344, "beta": 112.31}, "sites": [["Co", "4i", 0.3334, 0, 0.3306], ["Nb", "2a", 0, 0, 0], ["Nb", "2c", 0, 0, 0.5], ["Nb", "4i", 0.3342, 0, 0.8138], ["O", "4g", 0, 0.3057, 0], ["O", "4i", 0.0892, 0, 0.2912], ["O", "4i", 0.2209, 0, 0.02], ["O", "4i", 0.4333, 0, 0.638], ["O", "8j", 0.1676, 0.1896, 0.6605]], "relaxed_in": "r²SCAN+U (U = 2.3 eV on Co)", "starting_structure": "a calculated one from the Materials Project"}, "values": {"electron_mass_mₑ": 1.7, "electron_masses_by_direction_mₑ": {"at 3° from [101]": 0.83, "along b": 2.4, "at 10° from [10−1]": 7.1}, "electron_density_of_states_mass_mₑ": 3.1, "effective_density_of_conduction_states_at_300_K_per_cm3": 1.4e+20, "distance_to_the_next_conduction_band_of_its_spin_eV": 0.04, "hole_mass_mₑ": 4.6, "hole_masses_by_direction_mₑ": {"at 12° from the normal to the bc plane": 2.5, "at 12° from c": 6.0, "along b": 11}, "hole_density_of_states_mass_mₑ": 3.7, "effective_density_of_valence_states_at_300_K_per_cm3": 1.8e+20, "distance_to_the_next_valence_band_of_its_spin_eV": 0.13}, "ground_state": {"method": "r²SCAN+U", "program": "dft", "energy_above_hull_meV_per_atom": 51, "magnetic_order": "antiferromagnetic"}, "notes_on_the_results": {"notes": ["The magnetic cell is twice as large as the crystal's primitive cell. That folds the bands, so the next band can be the same one, brought from another wavevector.", "The remaining notes are on the crystal's structure and ground state.", "The crystal lies 51 meV per atom above another structure of this formula, a measured one (COD 8103680) in space group Pbcn."], "on_the_method": {"known_error": "We have no test on magnets or on bands as narrow as its holes', whose masses depend strongly on the functional and the U, and whose real carriers often hop as small polarons."}}, "run_times": {"this_property": ["r²SCAN+U single point with band energies, 5 runs (36 atoms, 96 k-points, spin-polarised): from 2.2 min (bands at 82 k-points) to 9.0 min (bands at 320 k-points) on 16 vCPUs (Intel Xeon), summing to 27 min.", "BoltzTraP2, band interpolation and Boltzmann transport (36 atoms, 20 bands, 607 irreducible k-points): 12 s on 4 vCPUs (Intel Xeon).", "Together these used 7.2 vCPU-hours."]}}